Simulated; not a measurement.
{"formula": "Ba3SrZn2W2O12", "space_group": "R3m", "property": "piezoelectric response", "method": {"name": "r²SCAN, from the Berry phases and stresses of strained cells, the Born charges and the vibrations at Γ, at 0 K", "program": "dft", "known_error": "In our tests of r²SCAN on three crystals like wurtzite, d₃₃ was 2 to 20% from the measured one, and a soft crystal's coefficients, or those whose electrons' and atoms' parts largely cancel, can be much further off."}, "notes": ["The coefficients are the independent ones of one domain, in Voigt's notation, with x along a and y in the plane of a and b. e is for a held strain, and d for a free crystal. Both change sign in the inverted crystal.", "The values leave out spin–orbit coupling.", "The remaining notes are on the crystal's structure and ground state.", "In a wide-gap oxide of Ti, V, Nb, Ta, Mo or W, the gap in r²SCAN is typically 0 to 15% below the measured edge of absorption, by our tests."], "structure": {"cell": {"a": 5.716, "c": 27.984}, "sites": [["Ba", "3a", 0, 0, 0], ["Ba", "3a", 0, 0, 0.2499], ["Ba", "3a", 0, 0, 0.4997], ["Sr", "3a", 0, 0, 0.7498], ["Zn", "3a", 0, 0, 0.1246], ["Zn", "3a", 0, 0, 0.6251], ["W", "3a", 0, 0, 0.3756], ["W", "3a", 0, 0, 0.8739], ["O", "9b", 0.1576, 0.8424, 0.8339], ["O", "9b", 0.1599, 0.8401, 0.3362], ["O", "9b", 0.1745, 0.8255, 0.0816], ["O", "9b", 0.1748, 0.8252, 0.5806]], "relaxed_in": "r²SCAN", "starting_structure": "a calculated one from the Materials Project"}, "values": {"largest_longitudinal_e_C_per_m2": 0.38, "largest_longitudinal_d_pC_per_N": 2.1, "largest_shear_d_pC_per_N": 3.7, "size_of_hydrostatic_d_pC_per_N": 0.3, "largest_longitudinal_g_mV_m_per_N": 6.6, "largest_thickness_coupling_k2_percent": 0.2, "largest_shear_thickness_coupling_k2_percent": 0.4, "largest_clamped_film_e31f_C_per_m2": 0.34, "largest_harvesting_figure_GPa": 0.37, "e_C_per_m2": {"e15": 0.17, "e22": 0.28, "e31": 0.2, "e33": -0.27}, "d_pC_per_N": {"d15": 1.7, "d22": 1.7, "d31": 1.0, "d33": -1.6}, "elastic_constants_GPa": {"C11": 247, "C12": 102, "C13": 86.2, "C33": 263, "C44": 55.9, "C14": -22.1}}, "ground_state": {"method": "r²SCAN", "program": "dft", "energy_above_hull_meV_per_atom": 6, "magnetic_order": "none"}, "notes_on_the_results": {"notes": ["The longitudinal e is largest in size along (x, y, z) = (0.00, 0.94, 0.33), at +0.38 C/m². Of that, 0.00 comes from the electrons with the atoms held, and +0.38 from the atoms' shifts.", "A plate's most nearly longitudinal thickness vibration has a coupling k² of up to 0.2%, with the plate's normal along (x, y, z) = (0.00, 0.94, 0.34). Along it, the static permittivity with the cell held is 35.9, and the stiffness against stretching is 262 GPa. A shear thickness vibration's k² is up to 0.4%, with the normal along a. Its motion is along (x, y, z) = (0.00, 0.82, −0.57), with an e of 0.32 C/m² in size and a stiffness at zero field of 87.7 GPa. The static permittivity along that normal is 36.1.", "In a film that its substrate holds in the plane, the transverse coefficient e₃₁,f, which is the charge on its faces for a stretch in the plane, is up to 0.34 C/m² in size, with the film's normal along (x, y, z) = (0.00, −0.84, 0.54). With that normal, e₃₁,f is +0.34 C/m² for a stretch along (x, y, z) = (1.00, 0.00, 0.00), against −0.27 for one across that. Of the +0.34, 0.00 comes from the electrons with the atoms held, and +0.34 from the atoms' shifts. The harvesting figure e₃₁,f²/ε is up to 0.37 GPa, with the normal along (x, y, z) = (0.00, −0.84, 0.55), where the film's relative permittivity is 35.5.", "In size, the largest longitudinal d is 2.1 pC/N, along (x, y, z) = (0.00, 0.95, 0.30). The largest voltage coefficient g of a plate with electrodes on its faces, which is d over the free crystal's permittivity, both along its normal, is 6.6 mV m/N, along (x, y, z) = (0.00, 0.95, 0.31). The largest shear coefficient of any cut is 3.7 pC/N in size, with the field along a, and the shear in a plane that contains the field. The hydrostatic coefficient, which is the polarisation that an equal pressure on all sides gives, is 0.3 pC/N in size. For a field along the polar axis, in whichever sense gives the larger result, the least of the three principal strain coefficients is −1.0 pC/N."]}, "run_times": {"this_property": ["r²SCAN DFPT Γ-point phonons, permittivity and Born charges with their ground state (20 atoms, 32 k-points, further k-points of its own for the field's response): 41 s on 16 vCPUs (AMD EPYC).", "r²SCAN single point with Berry-phase polarisation (20 atoms, 5×5×5 k-mesh): 17 s on 4 vCPUs (AMD EPYC).", "r²SCAN single point with Berry-phase polarisation, 4 runs (20 atoms, 5×5×5 k-mesh): 12 to 16 s each on 16 vCPUs (AMD EPYC), summing to 55 s.", "Together these used 27 vCPU-minutes."]}}